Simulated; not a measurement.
{"formula": "Rh6ZnP4", "space_group": "P-6m2", "property": "plasma frequency and Fermi velocity", "method": {"name": "r²SCAN", "program": "The DFT code and BoltzTraP2 26.3.1", "known_error": "In our tests on 28 metals, its plasma frequencies missed the measured ones by 13% in the median and were mostly too high, most of all in the magnets Fe and FeSn, at 1.7 and 2.6 times the measured."}, "notes": ["BoltzTraP2 interpolated the bands from 1960 irreducible k-points. The sums over the Fermi surface are at 300 K, without spin–orbit coupling. The plasma frequency is Drude's, unscreened. All electrons are taken to have one mean free path λ, which isn't calculated. Correlations that make electrons heavier are left out."], "values": {"plasma_frequency_eV": 2.91, "rms_fermi_velocity_1e5_m_per_s": 3.35, "resistivity_times_mean_free_path_1e-16_ohm_m2": 21.9, "lowest_plasma_frequency_eV": 2.6, "highest_plasma_frequency_eV": 3.44, "resistivity_times_mean_free_path_along_best_axis_1e-16_ohm_m2": 16.3, "resistivity_times_mean_free_path_along_worst_axis_1e-16_ohm_m2": 26.5}, "structure": {"cell": {"a": 7.127, "c": 3.395}, "sites": [["Rh", "3j", 0.5328, 0.4672, 0], ["Rh", "3k", 0.1779, 0.8221, 0.5], ["Zn", "1a", 0, 0, 0], ["P", "1c", "1/3", "2/3", 0], ["P", "3k", 0.8102, 0.1898, 0.5]], "relaxed_in": "r²SCAN", "starting_structure": "a calculated one from the Alexandria database"}, "ground_state": {"method": "r²SCAN", "program": "dft", "energy_above_hull_meV_per_atom": 73, "magnetic_order": "none"}, "notes_on_the_results": {"notes": ["The plasma frequency is 2.60 eV in the ab plane and 3.44 along c, with a root mean square of 2.91. On their own k-mesh, these sums have 0.39 states per eV and atom at the Fermi level.", "The resistivity times λ is 26.5 × 10⁻¹⁶ Ω m² in the ab plane and 16.3 along c, with a harmonic mean of 21.9."]}, "run_times": {"this_property": ["r²SCAN single point with band energies (11 atoms, 432 k-points, bands at 64 k-points): 17 s on 4 vCPUs (AMD EPYC).", "r²SCAN single point with band energies, 9 runs (11 atoms, 432 k-points): from 12 s (bands at 120 k-points) to 32 s (bands at 980 k-points) on 16 vCPUs (AMD EPYC), summing to 3.3 min.", "BoltzTraP2, band interpolation and Boltzmann transport, 5 runs (11 atoms, 6 bands): from 4 s (64 irreducible k-points) to 48 s (1,960 irreducible k-points) on 4 vCPUs (AMD EPYC), summing to 74 s.", "Together these used 59 vCPU-minutes."]}}